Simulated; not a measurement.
{"formula": "Fe2Pd3Pt4", "space_group": "C2/m", "property": "relaxed structure and formation energy", "method": {"name": "r²SCAN", "program": "our DFT code", "known_error": "On magnetic metals in our tests, it missed measured formation enthalpies by 0.08 eV per atom and volumes by 2% on average. Its competing phases and elements may have used any of our builds. Put on one zero, their energies agreed within 0.13 meV per atom in nine of ten, but about one magnetic run in fifty ended in another state."}, "notes": ["A learned potential took the relaxation's first steps, and DFT finished it. No distortion of lower symmetry was looked for, except any that an order of spins or orbitals brings, so the crystal may be unstable against one.", "The values with spin–orbit coupling rest on a further run, with no atom moved and the spins started along c. All the others leave it out. In our tests on six compounds, our DFT code and VASP differed by 0.01 eV per atom on average in the coupling's effect on the formation energy.", "The hull is built from a list of measured and predicted phases of these elements, in the same method. Most of those were relaxed by a learned potential and then loosely by DFT, which in a few left the potential's cell as it was.", "In our tests the cohesive energies of 22 transition metals missed by 0.4 eV per atom on average, and a compound carries its elements' errors in proportion.", "The states at the Fermi level are averaged over about 0.1 eV.", "A label such as Pd1 counts that element's sites, in the structure's order.", "The formation energy is relative to ferromagnetic bcc Fe, fcc Pd (ferromagnetic in r²SCAN, unlike the real metal; the moments lower that metal by about 10 meV per Pd atom) and fcc Pt.", "Our list of phases has no other structure of this formula, so none was compared.", "r²SCAN puts the magnetic metals Cr, Fe and Co too low in energy beside many of their compounds, so one that has been made can seem unstable, most of all where that element is among its competing phases. In our tests, the formation energies of CoSb, Co₂P, Zr₂Co, HfCo₂, FeGe, FeSi and Cr₃Si lay about 0.1 to 0.2 eV per atom above measured ones, but those of Pt's alloys with Cr or Fe (CrPt₃, FePt, FePt₃ and Fe₃Pt) lay about as far below.", "r²SCAN can give a metal moments that are too large, or that the real one lacks, and can choose the wrong order."], "structure": {"cell": {"a": 8.628, "b": 3.905, "c": 8.206, "beta": 107.91}, "sites": [["Fe", "4i", 0.3326, 0, 0.7801], ["Pd", "2a", 0, 0, 0], ["Pd", "4i", 0.332, 0, 0.4482], ["Pt", "4i", 0.0031, 0, 0.6704], ["Pt", "4i", 0.3333, 0, 0.1105]], "relaxed_in": "r²SCAN", "before_relaxation": {"source": "a calculated one from the Alexandria database", "space_group": "C2/m", "cell": {"a": 8.729, "b": 3.922, "c": 8.263, "beta": 108.33}, "sites": [["Fe", "4i", 0.3324, 0, 0.7791], ["Pd", "2a", 0, 0, 0], ["Pd", "4i", 0.3313, 0, 0.4462], ["Pt", "4i", 0.0029, 0, 0.6709], ["Pt", "4i", 0.3331, 0, 0.1101]]}}, "values": {"formation_energy_eV_per_atom": -0.22, "energy_above_hull_meV_per_atom": 16, "cohesive_energy_eV_per_atom": 5.15, "band_gap_eV": 0.0, "states_at_fermi_level_per_eV_per_atom": 0.71, "unenhanced_sommerfeld_coefficient_mJ_per_K2_per_mol_of_atoms": 1.68, "density_g_per_cm3": 15.29, "volume_Å3_per_atom": 14.62, "magnetic_order": "ferromagnetic", "kind_of_order_is_decided_in_this_method": true, "net_moment_μB_per_formula_unit": 8.93, "formation_energy_with_spin_orbit_eV_per_atom": -0.209, "band_gap_with_spin_orbit_eV": 0.0, "states_at_fermi_level_with_spin_orbit_per_eV_per_atom": 0.73, "dimensions_of_bonding": 3, "is_polar": false, "nearest_neighbours_Å": {"Pd–Pd": 2.7, "Fe–Pt": 2.71, "Pd–Pt": 2.71}, "neighbours": {"Fe": "7 Pt at 2.71 to 2.76 Å and 5 Pd (1 at 2.72, 2 at 2.75 and 2 at 2.78 Å) [cuboctahedron]", "Pd1": "8 Pt (2 at 2.71 and 6 at 2.74 Å) and 4 Fe at 2.75 Å [cuboctahedron]", "Pd2": "3 Pd (2 at 2.70 and 1 at 2.76 Å), 3 Fe (1 at 2.72 and 2 at 2.78 Å) and 6 Pt (1 at 2.75, 2 at 2.76 and 3 at 2.77 Å) [cuboctahedron]", "Pt1": "3 Fe (1 at 2.71 and 2 at 2.76 Å), 6 Pd at 2.71 to 2.77 Å and 3 Pt (2 at 2.73 and 1 at 2.78 Å) [cuboctahedron]", "Pt2": "4 Fe (1 at 2.71, 2 at 2.73 and 1 at 2.74 Å), 4 Pt (2 at 2.73 and 2 at 2.75 Å) and 4 Pd (3 at 2.74 and 1 at 2.77 Å) [cuboctahedron]"}, "shortest_distances_of_other_pairs_Å": {"Fe–Fe": 3.87}, "lowest_mixture_of_other_formulas": [{"formula": "FePdPt2", "space_group": "P4/mmm", "share_of_atoms": 0.622, "formation_energy_eV_per_atom": -0.261, "structure_is_by_analogy": true}, {"formula": "FePd8", "space_group": "I4/mmm", "share_of_atoms": 0.2, "formation_energy_eV_per_atom": -0.104, "structure_is_from": "OQMD"}, {"formula": "FePt3", "space_group": "Pm-3m", "share_of_atoms": 0.178, "formation_energy_eV_per_atom": -0.297, "structure_is_from": "the Materials Project"}], "energy_above_that_mixture_meV_per_atom": 16}, "run_times": {"relaxation_and_ground_state": ["The learned potential PET-OMat, first guess at the structure, which DFT may not use (9 atoms): 9 s on 4 vCPUs (AMD EPYC).", "Our DFT code, r²SCAN single point, 2 runs (9 atoms): 13 s (72 k-points, spin-polarised) and 16 s (320 k-points, light settings) on 4 vCPUs (AMD EPYC).", "Our DFT code, r²SCAN single point, 17 runs (spin-polarised): from 9 s (9 atoms, 320 k-points, light settings) to 37 s (18 atoms, 192 k-points, light settings) on 16 vCPUs (AMD EPYC), summing to 6.6 min.", "Our DFT code, r²SCAN relaxation, 3 runs (spin-polarised): from 24 s (9 atoms, 300 k-points, 5 steps) to 40 s (18 atoms, 150 k-points, 4 steps) on 16 vCPUs (AMD EPYC), summing to 1.7 min.", "Our DFT code, r²SCAN single point with band energies (9 atoms, 784 k-points, bands at 467 k-points, spin-polarised): 44 s on 16 vCPUs (AMD EPYC).", "Our DFT code, r²SCAN single point with density of states (9 atoms, 144 k-points, 1,152-point k-mesh for the density of states, spin-polarised): 18 s on 16 vCPUs (AMD EPYC).", "Our DFT code, r²SCAN+SOC single point with density of states (9 atoms, 144 k-points, 1,152-point k-mesh for the density of states): 68 s on 16 vCPUs (AMD EPYC).", "Together these used 2.8 vCPU-hours."]}}